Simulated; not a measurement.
{"formula": "BiSb3", "space_group": "Pmm2", "property": "relaxed structure and formation energy", "method": {"name": "r²SCAN+rVV10", "program": "our DFT code"}, "notes": ["A learned potential took the relaxation's first steps, and DFT finished it. No distortion of lower symmetry was looked for, except any that an order of spins or orbitals brings, so the crystal may be unstable against one.", "The values with spin–orbit coupling rest on a further run, with no atom moved. All the others leave it out. In our tests on six compounds, our DFT code and VASP differed by 0.01 eV per atom on average in the coupling's effect on the formation energy.", "The hull is built from a list of measured and predicted phases of these elements, in the same method. Most of those were relaxed by a learned potential and then loosely by DFT, which in a few left the potential's cell as it was.", "Without spin–orbit coupling, which lowers free atoms of Tl, Pb, Bi and Po, the cohesive energy is too high.", "A label such as Sb1 counts that element's sites, in the structure's order.", "The formation energy is relative to rhombohedral Bi and rhombohedral Sb."], "structure": {"cell": {"a": 4.337, "b": 6.267, "c": 4.692}, "sites": [["Bi", "1a", 0, 0, 0], ["Sb", "1b", 0, 0.5, 0.0891], ["Sb", "1c", 0.5, 0, 0.5721], ["Sb", "1d", 0.5, 0.5, 0.4971]], "relaxed_in": "r²SCAN+rVV10", "before_relaxation": {"source": "a calculated one from the Alexandria database", "space_group": "Pmm2", "cell": {"a": 4.41, "b": 6.335, "c": 4.712}, "sites": [["Bi", "1a", 0, 0, 0], ["Sb", "1b", 0, 0.5, 0.0883], ["Sb", "1c", 0.5, 0, 0.5702], ["Sb", "1d", 0.5, 0.5, 0.4982]]}}, "values": {"formation_energy_eV_per_atom": 0.007, "energy_above_hull_meV_per_atom": null, "cohesive_energy_eV_per_atom": 2.73, "band_gap_eV": 0.0, "states_at_fermi_level_per_eV_per_atom": null, "unenhanced_sommerfeld_coefficient_mJ_per_K2_per_mol_of_atoms": null, "density_g_per_cm3": 7.48, "volume_Å3_per_atom": 31.89, "magnetic_order": "none", "formation_energy_with_spin_orbit_eV_per_atom": 0.024, "band_gap_with_spin_orbit_eV": 0.0, "states_at_fermi_level_with_spin_orbit_per_eV_per_atom": null, "dimensions_of_bonding": 3, "is_polar": true, "nearest_neighbours_Å": {"Sb–Sb": 2.89, "Bi–Sb": 2.96}, "neighbours": {"Bi": "6 Sb (2 at 2.96, 2 at 3.16 and 2 at 3.45 Å) [octahedron, uneven bonds, angles 78 to 95°]", "Sb1": "2 Sb at 2.89 Å and 2 Bi at 3.16 Å", "Sb2": "4 Bi (2 at 2.96 and 2 at 3.45 Å) and 2 Sb at 3.15 Å", "Sb3": "4 Sb (2 at 2.89 and 2 at 3.15 Å)"}, "lowest_mixture_of_other_formulas": null, "energy_above_that_mixture_meV_per_atom": null}, "notes_on_the_results": {"notes": ["Another structure of this formula, one built by analogy with a form of SnP₃, in space group R-3m, lies 7 meV per atom below the crystal. That structure has a formation energy of 0.000 eV per atom and 32.4 Å³ per atom, and is listed with 8 atoms in its primitive cell. On its own mesh of k-points, that structure's gap is zero in r²SCAN+rVV10.", "The relaxed crystal is itself among the listed phases, one from Alexandria.", "No moments survive from a start with parallel spins.", "It has no gap, as the valence and conduction bands overlap, by at least 0.29 eV.", "With spin–orbit coupling it has no gap, as the valence and conduction bands overlap by at least 0.25 eV. Without it there is none, as they overlap by at least 0.29 eV. The two overlaps come from different k-points, so a change in them needn't all be the coupling's.", "No value is given for the states at the Fermi level or the Sommerfeld coefficient, since the k-mesh may be too coarse for them."], "on_the_method": {"known_error": "On compounds with a large volume per atom in our tests, it missed measured formation enthalpies by 0.06 eV per atom and volumes by 1.7% on average. Its competing phases and elements may have used any of our builds. Put on one zero, their energies agreed within 0.13 meV per atom in nine of ten, but about one magnetic run in fifty ended in another state."}}, "run_times": {"relaxation_and_ground_state": ["The learned potential PET-MAD, first guess at the structure, which DFT may not use (4 atoms): 6 s on 4 vCPUs (AMD EPYC).", "Our DFT code, r²SCAN+rVV10 single point, 3 runs (4 atoms): from 6 s (72 k-points, spin-polarised) to 15 s (240 k-points, spin-polarised, light settings) on 4 vCPUs, summing to 29 s.", "Our DFT code, r²SCAN+rVV10 relaxation, 2 runs (4 atoms): 17 s (144 k-points, 8 steps) and 28 s (288 k-points, 7 steps) on 4 vCPUs (Intel Xeon).", "Our DFT code, r²SCAN+rVV10 relaxation (4 atoms, 1,638 k-points, 7 steps): 27 s on 16 vCPUs (AMD EPYC).", "Our DFT code, r²SCAN+rVV10 single point with band energies, 2 runs (4 atoms, 350 k-points): 9 s (bands at 294 k-points) and 13 s (bands at 948 k-points) on 16 vCPUs (AMD EPYC).", "Our DFT code, r²SCAN+rVV10 single point with band energies, 2 runs (4 atoms, 350 k-points): 13 s (bands at 43 k-points) and 22 s (bands at 69 k-points) on 4 vCPUs.", "Our DFT code, r²SCAN+rVV10 single point with density of states (4 atoms, 1,300 k-points): 13 s on 16 vCPUs (AMD EPYC).", "Our DFT code, r²SCAN+rVV10+SOC single point with density of states (4 atoms, 1,300 k-points): 35 s on 16 vCPUs (AMD EPYC).", "Our DFT code, r²SCAN+rVV10+SOC single point with band energies (4 atoms, 1,300 k-points, bands at 15 k-points): 24 s on 16 vCPUs (AMD EPYC).", "Together these used 40 vCPU-minutes."]}}